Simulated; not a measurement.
{"formula": "AgGaMo2O8", "space_group": "P-3m1", "property": "infrared spectrum", "method": {"name": "r²SCAN, from the harmonic vibrations at Γ and the Born charges", "program": "dft", "known_error": "In our tests of r²SCAN on 200 measured infrared and Raman lines of 41 crystals, half of the frequencies were within 1.6% and nine in ten within 7%, soft ones worst, but no intensity was compared with a measurement."}, "notes": ["By symmetry, the optical modes are 4A1g + 5Eg, seen in Raman spectra alone; 5A2u + 6Eu, seen in infrared spectra alone; and A1u + A2g, seen in neither.", "Only a few kinds of bond are examined in naming a mode's motion, so it may also stretch others.", "The lines are at their harmonic, transverse frequencies, and a negative one is imaginary. Stability away from Γ wasn't calculated. Intensities are areas, averaged over directions and for a mole of the formula as it's written. A relative one has the largest as 100, and is null where symmetry forbids the line. Brackets give the direction of the field that is absorbed. Only the main shares of the kinetic energy are given.", "The remaining notes are on the crystal's structure and ground state.", "r²SCAN puts Cu's and Ag's filled d levels too high, so such a compound's gap is typically 0.8 to 1.5 eV too narrow, and can close."], "caution": "Some of these results are doubtful; see the notes after them.", "values": {"infrared_active_lines": 11, "strongest_line_cm-1": null, "as_calculated_for_the_unstable_structure": {"strongest_line_cm-1": 827, "its_intensity_km_per_mol": 5868, "total_intensity_km_per_mol": 9397, "highest_polar_longitudinal_frequency_cm-1": 978, "lines": [{"frequency_cm-1": -57, "symmetry": "Eg", "relative_intensity": null, "raman_active": true, "kinetic_energy": "O 86%", "motion": "turns MoO₄ groups"}, {"frequency_cm-1": 60, "symmetry": "Eu (⊥ c)", "relative_intensity": 0, "raman_active": false, "kinetic_energy": "Ag 77%"}, {"frequency_cm-1": 67, "symmetry": "A2g", "relative_intensity": null, "raman_active": false, "kinetic_energy": "O 100%", "motion": "turns MoO₄ groups"}, {"frequency_cm-1": 124, "symmetry": "A2u (∥ c)", "relative_intensity": 0, "raman_active": false, "kinetic_energy": "Ag 74%, Mo 20%"}, {"frequency_cm-1": 126, "symmetry": "Eu (⊥ c)", "relative_intensity": 1, "raman_active": false, "kinetic_energy": "O 96%", "motion": "turns MoO₄ groups"}, {"frequency_cm-1": 141, "symmetry": "Eg", "relative_intensity": null, "raman_active": true, "kinetic_energy": "O 55%, Mo 45%", "motion": "shifts MoO₄ groups"}, {"frequency_cm-1": 156, "symmetry": "A1u", "relative_intensity": null, "raman_active": false, "kinetic_energy": "O 100%", "motion": "turns MoO₄ groups"}, {"frequency_cm-1": 169, "symmetry": "A1g", "relative_intensity": null, "raman_active": true, "kinetic_energy": "Mo 78%, O 22%", "motion": "shifts MoO₄ groups"}, {"frequency_cm-1": 227, "symmetry": "Eu (⊥ c)", "relative_intensity": 21, "raman_active": false, "kinetic_energy": "Ga 69%, O 27%"}, {"frequency_cm-1": 259, "symmetry": "A2u (∥ c)", "relative_intensity": 0, "raman_active": false, "kinetic_energy": "Ga 65%, Mo 18%"}, {"frequency_cm-1": 308, "symmetry": "Eu (⊥ c)", "relative_intensity": 3, "raman_active": false, "kinetic_energy": "O 95%", "motion": "bends MoO₄ groups"}, {"frequency_cm-1": 338, "symmetry": "Eg", "relative_intensity": null, "raman_active": true, "kinetic_energy": "O 90%", "motion": "bends MoO₄ groups"}, {"frequency_cm-1": 345, "symmetry": "A2u (∥ c)", "relative_intensity": 9, "raman_active": false, "kinetic_energy": "O 74%, Ga 20%", "motion": "bends MoO₄ groups"}, {"frequency_cm-1": 346, "symmetry": "Eg", "relative_intensity": null, "raman_active": true, "kinetic_energy": "O 90%", "motion": "bends MoO₄ groups"}, {"frequency_cm-1": 356, "symmetry": "Eu (⊥ c)", "relative_intensity": 0, "raman_active": false, "kinetic_energy": "O 65%, Mo 26%", "motion": "bends MoO₄ groups"}, {"frequency_cm-1": 374, "symmetry": "A1g", "relative_intensity": null, "raman_active": true, "kinetic_energy": "O 97%", "motion": "bends MoO₄ groups"}, {"frequency_cm-1": 761, "symmetry": "Eg", "relative_intensity": null, "raman_active": true, "kinetic_energy": "O 79%, Mo 21%", "motion": "stretches Mo–O antisymmetrically"}, {"frequency_cm-1": 827, "symmetry": "Eu (⊥ c)", "relative_intensity": 100, "raman_active": false, "kinetic_energy": "O 83%, Mo 17%", "motion": "stretches Mo–O antisymmetrically"}, {"frequency_cm-1": 904, "symmetry": "A2u (∥ c)", "relative_intensity": 23, "raman_active": false, "kinetic_energy": "O 84%, Mo 16%", "motion": "stretches Mo–O antisymmetrically"}, {"frequency_cm-1": 941, "symmetry": "A1g", "relative_intensity": null, "raman_active": true, "kinetic_energy": "O 81%, Mo 19%", "motion": "stretches Mo–O antisymmetrically"}, {"frequency_cm-1": 978, "symmetry": "A2u (∥ c)", "relative_intensity": 0, "raman_active": false, "kinetic_energy": "O 97%", "motion": "stretches Mo–O symmetrically"}, {"frequency_cm-1": 990, "symmetry": "A1g", "relative_intensity": null, "raman_active": true, "kinetic_energy": "O 100%", "motion": "stretches Mo–O symmetrically"}]}}, "structure": {"cell": {"a": 5.637, "c": 6.365}, "sites": [["Ag", "1a", 0, 0, 0], ["Ga", "1b", 0, 0, 0.5], ["Mo", "2d", "1/3", "2/3", 0.2273], ["O", "2d", "1/3", "2/3", 0.9581], ["O", "6i", 0.1598, 0.8402, 0.3153]], "relaxed_in": "r²SCAN", "starting_structure": "a calculated one from the Alexandria database"}, "ground_state": {"method": "r²SCAN", "program": "dft", "energy_above_hull_meV_per_atom": 26, "magnetic_order": "none"}, "notes_on_the_results": {"notes": ["No line or strength counts as a value, since the structure is unstable.", "The Born charges, as means over directions and each element's atoms, are 1.43 for Ag, 4.78 for Ga, 4.07 for Mo and −1.79 for O. A line's dipole needn't follow from the mean Born charges, since their principal values run from −4.05 to −0.68 for O.", "An imaginary frequency means that in r²SCAN the crystal would distort along that vibration. Moving the atoms along the vibration at 57i cm⁻¹ would lower the space group to C2/m, or further, depending on how its components are combined."]}, "run_times": {"this_property": ["r²SCAN DFPT Γ-point phonons, permittivity and Born charges with their ground state (12 atoms, 4×4×4 k-mesh, further k-points of its own for the field's response): 32 s on 16 vCPUs (Intel Xeon)."]}}